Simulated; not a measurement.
{"formula": "Bi2I4O13", "space_group": "P2_12_12_1", "property": "relaxed structure and ground state", "method": {"name": "PBE+D3", "program": "dft", "in_general": "The crystal is relaxed with density functional theory in a plane-wave PAW code, using PBE+D3, with spin. That is PBE, a GGA functional, with the D3(BJ) correction for dispersion forces. DFT starts from a learned potential's guess (PET-MAD or PET-OMat) where that lies near the starting structure, and from the starting structure too where the guess goes far. A few collinear magnetic orders are tried wherever a moment survives, and the relaxation keeps the starting symmetry unless such an order lowers it. All this is at 0 K, for perfectly ordered crystals, without zero-point energy, spin–orbit coupling or a Hubbard U.", "caveats": ["Spin–orbit coupling, which is left out, may narrow this gap. In our tests on 266 insulators with bismuth, pooled over methods from PBE and r²SCAN to hybrids and G₀W₀, it took 0.45 eV off the gap in the median, and up to 1.7."]}, "values": {"volume_Å3_per_atom": 15.87, "density_g_per_cm3": 6.24, "formation_energy_eV_per_atom": -0.641, "band_gap_eV": 2.94, "least_direct_gap_eV": 2.94, "magnetic_order": "none"}, "structure": {"cell": {"a": 5.729, "b": 12.396, "c": 16.985}, "sites": [["Bi", "4a", 0.2158, 0.1536, 0.1749], ["Bi", "4a", 0.2351, 0.5125, 0.2017], ["I", "4a", 0.061, 0.1401, 0.9707], ["I", "4a", 0.12, 0.5482, 0.928], ["I", "4a", 0.1883, 0.8292, 0.2369], ["I", "4a", 0.2392, 0.8317, 0.9114], ["O", "4a", 0.0211, 0.0694, 0.399], ["O", "4a", 0.0408, 0.5049, 0.5579], ["O", "4a", 0.0457, 0.6298, 0.4244], ["O", "4a", 0.0643, 0.1685, 0.5564], ["O", "4a", 0.0735, 0.5356, 0.8203], ["O", "4a", 0.0916, 0.9419, 0.5492], ["O", "4a", 0.0863, 0.332, 0.2013], ["O", "4a", 0.0895, 0.8442, 0.8146], ["O", "4a", 0.0943, 0.2926, 0.3916], ["O", "4a", 0.0919, 0.9848, 0.224], ["O", "4a", 0.0987, 0.153, 0.816], ["O", "4a", 0.135, 0.6681, 0.2627], ["O", "4a", 0.1977, 0.7175, 0.5585]], "relaxed_in": "PBE+D3", "starting_structure": "a measured one from the Crystallography Open Database", "before_relaxation": {"space_group": "P2_12_12_1", "cell": {"a": 5.683, "b": 12.394, "c": 16.849}, "sites": [["Bi", "4a", 0.216, 0.1559, 0.175], ["Bi", "4a", 0.2277, 0.5123, 0.2027], ["I", "4a", 0.0604, 0.1405, 0.97], ["I", "4a", 0.1202, 0.547, 0.9276], ["I", "4a", 0.1887, 0.8279, 0.2353], ["I", "4a", 0.236, 0.8325, 0.9115], ["O", "4a", 0.0286, 0.0683, 0.3987], ["O", "4a", 0.0369, 0.5066, 0.5579], ["O", "4a", 0.0416, 0.632, 0.4238], ["O", "4a", 0.0634, 0.1642, 0.5576], ["O", "4a", 0.0818, 0.537, 0.8196], ["O", "4a", 0.0861, 0.9418, 0.5498], ["O", "4a", 0.0867, 0.3312, 0.2025], ["O", "4a", 0.0867, 0.8439, 0.8164], ["O", "4a", 0.0963, 0.2881, 0.3918], ["O", "4a", 0.0968, 0.9816, 0.2249], ["O", "4a", 0.1012, 0.1552, 0.8149], ["O", "4a", 0.1296, 0.6646, 0.2623], ["O", "4a", 0.1964, 0.7158, 0.5593]]}}, "measured": ["Measured at 163 K: a = 5.683 Å, b = 12.394 Å and c = 16.849 Å (Cao et al., Inorganic Chemistry, 2011; COD 4327180). The relaxed volume is 1.6% larger. In the measured cell, the relaxed fractional coordinates put every atom within 0.06 Å of its measured place."], "notes_on_the_results": {"notes": ["Relaxed Bi₂I₄O₁₃: space group P2_12_12_1, 76 atoms in the primitive cell, 15.87 Å³ per atom, 6.24 g/cm³", "Neighbours: Bi1 has 7 O at 2.28 to 2.68 Å [1 more O at 3.12 Å]. Bi2 has 8 O (5 at 2.26 to 2.39 and 3 at 2.71 to 2.94 Å). I1, I2 and I4 have 3 O at 1.83 to 1.89 Å [IO₃ trigonal pyramid]. I3 has 4 O at 1.83 to 2.07 Å. O1, O3 and O5 have 1 I at 1.85 to 1.89 Å and 1 Bi at 2.28 to 2.37 Å (I–O–Bi 119 to 142°). O2, O6 and O11 have 1 I at 1.83 to 1.84 Å and 1 Bi at 2.68 to 2.94 Å (I–O–Bi 115 to 119°). O4 and O9 have 1 I at 1.84 to 1.85 Å. O7, O10 and O12 have 1 I at 1.89 to 2.07 Å and 2 Bi at 2.26 to 2.39 Å. O8 has 1 I at 1.86 Å and 2 Bi at 2.62 and 2.71 Å. O13 has 1 I at 1.83 Å and 1 Bi at 2.59 Å (I–O–Bi 133°). The shortest Bi–Bi distance is 3.76 Å.", "Formation energy: −0.641 eV per atom, from rhombohedral Bi (space group R-3m), solid I₂ (space group Cmce) and O₂ molecules.", "Magnetism: no moments survive from a start with parallel spins.", "Band gap (PBE+D3): 2.94 eV, direct, at Γ. Spin–orbit coupling, which is left out, may narrow this gap. In our tests on 266 insulators with bismuth, pooled over methods from PBE and r²SCAN to hybrids and G₀W₀, it took 0.45 eV off the gap in the median, and up to 1.7."]}, "run_times": {"this_calculation": ["The learned potential PET-MAD, first guess at the structure, which DFT may not use (76 atoms): 23 s on 4 vCPUs (AMD EPYC).", "PBE+D3 single point, 2 runs (76 atoms): 50 s (8 k-points, spin-polarised) and 61 s (40 k-points) on 16 vCPUs.", "PBE+D3 relaxation (76 atoms, 8 k-points, 10 steps): 96 s on 16 vCPUs (AMD EPYC).", "PBE+D3 single point with band energies, 2 runs (76 atoms, 8 k-points): 50 s (bands at 26 k-points) and 55 s (bands at 10 k-points) on 16 vCPUs.", "s-dftd3, D3 dispersion energies at several volumes (76 atoms): 1 s on 4 vCPUs (AMD EPYC).", "Together these used 85 vCPU-minutes."]}}